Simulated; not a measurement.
{"formula": "Tm5Zr3Ni16As12", "space_group": "P-62m", "property": "relaxed structure and formation energy", "method": {"name": "r²SCAN", "program": "our DFT code", "known_error": "On compounds of trivalent lanthanides with 4f in the core in our tests, it missed measured volumes by 1.5% and five formation enthalpies by 0.1 eV per atom on average. Its competing phases and elements may have used any of our builds. Put on one zero, their energies agreed within 0.13 meV per atom in nine of ten, but about one magnetic run in fifty ended in another state."}, "notes": ["A learned potential took the relaxation's first steps, and DFT finished it. No distortion of lower symmetry was looked for, except any that an order of spins or orbitals brings, so the crystal may be unstable against one.", "The hull is built from a list of measured and predicted phases of these elements, in the same method. Most of those were relaxed by a learned potential and then loosely by DFT, which in a few left the potential's cell as it was.", "The states at the Fermi level are averaged over about 0.1 eV.", "A label such as Tm1 counts that element's sites, in the structure's order.", "Our list of phases has no other structure of this formula, so none was compared.", "Tm is calculated as trivalent, with its 4f electrons held in the core, so their moment and levels are left out. Its PAW file is pslibrary's, regenerated with an added f projector that was set by agreement with VASP.", "Holding 4f in the core leaves false steps in formation energy from one lanthanide to the next. The energy above the hull mostly cancels these steps. A frozen 4f shell overstates the lanthanides' contraction."], "structure": {"cell": {"a": 12.635, "c": 3.877}, "sites": [["Tm", "2c", "1/3", "2/3", 0], ["Tm", "3g", 0.1836, 0, 0.5], ["Zr", "3f", 0.5645, 0, 0], ["Ni", "1a", 0, 0, 0], ["Ni", "3g", 0.7246, 0, 0.5], ["Ni", "6j", 0.1837, 0.8079, 0], ["Ni", "6k", 0.1214, 0.4845, 0.5], ["As", "3f", 0.355, 0, 0], ["As", "3f", 0.8227, 0, 0], ["As", "6k", 0.1738, 0.6944, 0.5]], "relaxed_in": "r²SCAN", "before_relaxation": {"source": "a calculated one from the Materials Project", "space_group": "P-62m", "cell": {"a": 12.721, "c": 3.886}, "sites": [["Tm", "2c", "1/3", "2/3", 0], ["Tm", "3g", 0.1813, 0, 0.5], ["Zr", "3f", 0.5619, 0, 0], ["Ni", "1a", 0, 0, 0], ["Ni", "3g", 0.7237, 0, 0.5], ["Ni", "6j", 0.1822, 0.8082, 0], ["Ni", "6k", 0.1213, 0.4815, 0.5], ["As", "3f", 0.3537, 0, 0], ["As", "3f", 0.8228, 0, 0], ["As", "6k", 0.173, 0.692, 0.5]]}}, "values": {"formation_energy_eV_per_atom": -0.884, "energy_above_hull_meV_per_atom": 0, "band_gap_eV": 0.0, "states_at_fermi_level_per_eV_per_atom": 0.49, "unenhanced_sommerfeld_coefficient_mJ_per_K2_per_mol_of_atoms": 1.16, "density_g_per_cm3": 9.16, "volume_Å3_per_atom": 14.89, "magnetic_order_without_4f_moments": "none", "dimensions_of_bonding": 3, "is_polar": false, "nearest_neighbours_Å": {"Ni–As": 2.24, "Zr–As": 2.65, "Tm–As": 2.91}, "neighbours": {"Tm1": "6 As at 2.94 Å, 9 Ni (6 at 3.17 and 3 at 3.18 Å) and 3 Zr at 3.74 Å [TmAs₆ trigonal prism]", "Tm2": "6 As (2 at 2.91 and 4 at 2.99 Å) and 10 Ni at 3.02 to 3.31 Å [TmAs₆ trigonal prism; 2 more As at 3.80 Å]", "Zr": "5 As (1 at 2.65 and 4 at 2.77 Å), 8 Ni (2 at 2.78, 2 at 2.80 and 4 at 2.95 Å) and 2 Tm at 3.74 Å [1 more As at 3.26 Å]", "Ni1": "3 As at 2.24 Å and 6 Tm at 3.02 Å [NiAs₃ trigonal plane]", "Ni2": "4 As (2 at 2.30 and 2 at 2.41 Å), 4 Ni at 2.79 Å, 2 Zr at 2.80 Å and 2 Tm at 3.07 Å [NiAs₄ tetrahedron, angles 104 to 115°]", "Ni3": "4 As (1 at 2.31, 2 at 2.38 and 1 at 2.42 Å), 4 Ni (2 at 2.77 and 2 at 2.79 Å), 1 Zr at 2.78 Å and 3 Tm (2 at 3.11 and 1 at 3.18 Å) [NiAs₄ tetrahedron]", "Ni4": "4 As (1 at 2.36, 1 at 2.39 and 2 at 2.51 Å), 3 Ni (1 at 2.66 and 2 at 2.77 Å), 2 Zr at 2.95 Å and 3 Tm (2 at 3.17 and 1 at 3.31 Å) [NiAs₄ tetrahedron, angles 101 to 118°]", "As1": "6 Ni (2 at 2.31 and 4 at 2.51 Å), 1 Zr at 2.65 Å and 2 Tm at 2.91 Å", "As2": "5 Ni (1 at 2.24, 2 at 2.30 and 2 at 2.42 Å) and 4 Tm at 2.99 Å", "As3": "5 Ni at 2.36 to 2.41 Å, 2 Zr at 2.77 Å and 2 Tm at 2.94 Å"}, "shortest_distances_of_other_pairs_Å": {"Tm–Tm": 3.88, "Zr–Zr": 3.88}, "lowest_mixture_of_other_formulas": [{"formula": "Tm6Ni20As13", "space_group": "P-6", "share_of_atoms": 0.406, "formation_energy_eV_per_atom": -0.727, "structure_is_by_analogy": true}, {"formula": "Zr3Ni7As4", "space_group": "C2/m", "share_of_atoms": 0.389, "formation_energy_eV_per_atom": -0.725, "structure_is_by_analogy": true}, {"formula": "TmAs", "space_group": "Fm-3m", "share_of_atoms": 0.132, "formation_energy_eV_per_atom": -1.789, "structure_is_from": "the Materials Project"}, {"formula": "TmNi4As2", "space_group": "P4_2/mnm", "share_of_atoms": 0.073, "formation_energy_eV_per_atom": -0.655, "structure_is_from": "the Materials Project"}], "energy_above_that_mixture_meV_per_atom": -23}, "notes_on_the_results": {"notes": ["Through its 6 As, Tm1 shares faces with 2 Tm, edges with 3 Zr and 9 Ni, and corners with 6 Zr and 12 Ni. Through its 6 As, Tm2 shares faces with 2 Tm, edges with 2 Tm and 10 Ni, and corners with 4 Tm (Tm–As–Tm 138°), 2 Zr and 12 Ni. Through its 5 As, Zr shares edges with 2 Tm, 2 Zr and 8 Ni, and corners with 6 Tm and 10 Ni. Through its 3 to 4 As, each Ni shares edges with 2 to 6 Tm, 0 to 2 Zr and 0 to 4 Ni, and corners with 0 to 8 Tm, 0 to 3 Zr and 8 to 12 Ni (Ni–As–Ni 101 to 139°).", "The formation energy is relative to hcp Tm (taken without spin, though weak 5d moments would lower that metal by about 25 meV per atom in r²SCAN with 4f frozen), ω-Zr (lower in r²SCAN than its usual form), ferromagnetic fcc Ni and black As (not its usual form).", "The relaxed crystal is itself among the listed phases, one from the Materials Project, and the Materials Project or the COD lists a sample in its space group.", "No lower state came from starting with parallel or opposed spins."]}, "run_times": {"relaxation_and_ground_state": ["The learned potential PET-OMat, first guess at the structure, which DFT may not use (36 atoms): 10 s on 4 vCPUs (AMD EPYC).", "Our DFT code, r²SCAN single point, 2 runs (36 atoms): 1.9 min (81 k-points, light settings) and 1.9 min (24 k-points, spin-polarised) on 4 vCPUs (Intel Xeon).", "Our DFT code, r²SCAN single point, 12 runs: from 30 s (36 atoms, 90 k-points, light settings) to 2.9 min (72 atoms, 45 k-points, spin-polarised, light settings) on 16 vCPUs (Intel Xeon), summing to 17 min.", "Our DFT code, r²SCAN relaxation (36 atoms, 90 k-points, 5 steps): 99 s on 16 vCPUs (Intel Xeon).", "Our DFT code, r²SCAN single point with band energies (36 atoms, 160 k-points, bands at 76 k-points): 2.0 min on 16 vCPUs (Intel Xeon).", "Together these used 5.9 vCPU-hours."]}}